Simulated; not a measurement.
{"material": "amorphous SiO₂/largely crystalline HfO₂ with an oxide layer of 50% Ba and 50% Po", "family": "dipole layers between amorphous silica and largely crystalline hafnia", "design": {"dopant": "Ba", "codopant": "Po", "share": 50}, "added_cations_1e14_per_cm2": {"Ba": 3.63, "Po": 3.63}, "method": "Learned potentials made this structure. NEP89 quenched the two films, and PET-MAD relaxed them, and then, with every mass set to 25 u, melted the middle of the stack at 5000 K, held it at 3200 K for 4.5 ps, cooled it to 1400 K in 9 ps and then to 100 K, and relaxed it. r²SCAN at 500 eV (PAW, Γ point, dipole correction) then relaxed it for up to 12 steps, towards 0.12 eV/Å. Atoms tagged 0 stayed where the potentials put them, and those tagged 2 moved as one body. The undoped stacks' and crystalline oxides' values were calculated beforehand in the DFT code, with the same PAW files. A threshold shift is the vacuum step of a blank, which is the same stack with a layer of HfO₂, less this stack's.", "check_against_measurements": "This method missed its check: for six elements, differences between mean shifts were 0.32 V off, where 0.25 was allowed and predicting no change gives 0.44. That supports a large change's direction, and not its size. The other quantities are unchecked. No measured shift was compared for Ba. No measured shift was compared for Po.", "limits": "There is no silicon channel, gate metal or fixed charge, and the layer was put at the interface by hand. The potentials have no explicit long-range electrostatics. PET-MAD's energies favour large dipoles more than r²SCAN's do, so it probably exaggerates differences between layers. The slab's free faces can set its gap. The melt's height is fixed by an assumed volume for each oxide, which the added thickness mostly repeats.", "note": "This is one small glass. Its step scatters from glass to glass by 0.6 to 1.2 V, depending on the layer, so only the mean of many is a prediction. A state's shares are as the DFT code divides it among the atoms, and another division would give other shares.", "zero_of_the_shifts": "The blank only adds HfO₂ to HfO₂, which should shift nothing, yet its vacuum step lies 0.26 ± 0.05 V from that of the stack with no layer, for an unknown cause. So the zero of these shifts is unsure by about that much, and those from the blank were mostly more negative than the measured ones.", "threshold_shift_of_all_cells_V": {"mean": -1.152, "standard_error": 0.073, "cells": 127, "mean_from_the_stack_with_no_layer": -0.888}, "r2SCAN": {"vacuum_step_hafnia_less_silica_eV": -1.419, "slab_gap_eV": 3.083, "highest_filled_state_shares": {"Si": 0.03, "O": 0.91, "Hf": 0.0, "Po": 0.04, "Ba": 0.01}, "lowest_empty_state_shares": {"Si": 0.02, "O": 0.49, "Hf": 0.03, "Po": 0.43, "Ba": 0.03}, "threshold_shift_V": 0.568, "largest_force_left_eV_per_angstrom": 0.065, "dopants": {"Ba": {"effective_coordination_number": 4.81, "oxygen_bond_angstrom": 2.682, "share_of_its_oxygens_on_Si": 0.42, "share_of_its_oxygens_on_Hf": 0.68}, "Po": {"effective_coordination_number": 4.23, "oxygen_bond_angstrom": 2.137, "share_of_its_oxygens_on_Si": 0.5, "share_of_its_oxygens_on_Hf": 0.56}}, "Si_O_Si_bridges": 41, "oxygens_on_one_Si": 14, "O_O_bonds": 0}, "structure_from_the_learned_potentials": {"cell_angstrom": [10.5, 10.5, 30.0], "elements": "Si O Si O O O O O O Si O O O O Si Si O Si O Si O O O O Si O Si Si O O Si O O Si Si Si O O O Si O Si O O O Si Si Si Si O O O O O O O O O O O Si Si O O Si O O Si O O O O O O O Hf Hf O O Hf O O O Hf O O Hf O Hf O O Hf O Hf O O Hf Hf O O Hf O O Hf O O O O Hf Hf Hf O O O O O Hf O Hf O O O O O O O O Hf Hf O O O Hf Hf Hf O O O O O O Hf Hf O O O Po O O Po Ba Ba O Ba O O O O O Po Ba O Po O", "tags": "00010100001101010001111001111001111101100101001000011001000111011110001111212111112121212121211111221211212122221112212222211211122122121222122211111111111111111111", "positions_angstrom": [[9.522, 5.212, 6.588], [1.116, 10.161, 7.799], [8.882, 2.516, 6.581], [4.222, 5.038, 13.234], [2.77, 6.05, 5.756], [8.28, 3.688, 12.859], [8.828, 3.955, 5.804], [6.67, 3.954, 9.154], [2.35, 8.626, 5.874], [1.227, 9.735, 6.209], [2.08, 6.333, 12.07], [10.032, 5.503, 12.549], [7.623, 1.512, 6.314], [4.261, 8.389, 10.112], [9.323, 7.994, 6.528], [3.373, 4.453, 9.323], [2.025, 3.406, 5.493], [4.542, 7.228, 9.039], [2.175, 1.933, 7.544], [2.883, 9.268, 10.246], [7.541, 8.399, 10.127], [1.028, 1.771, 9.901], [2.778, 2.296, 12.057], [5.944, 7.46, 8.22], [6.15, 8.318, 6.84], [2.756, 9.507, 11.86], [0.5, 6.75, 12.076], [0.042, 8.226, 9.505], [2.938, 0.16, 9.441], [8.635, 5.38, 7.956], [1.447, 2.0, 6.087], [9.851, 9.614, 9.977], [5.956, 2.265, 11.116], [9.432, 2.045, 17.145], [9.513, 4.096, 11.891], [1.652, 2.816, 11.04], [1.71, 0.561, 5.366], [4.221, 3.12, 9.478], [0.308, 7.892, 13.197], [3.375, 7.465, 6.324], [9.518, 6.581, 5.746], [6.752, 0.074, 12.29], [7.717, 8.217, 6.42], [4.307, 5.765, 9.71], [3.365, 7.484, 7.949], [2.111, 4.739, 6.469], [3.281, 6.328, 13.211], [8.258, 4.146, 8.931], [6.875, 0.624, 7.48], [3.033, 4.495, 7.765], [9.944, 7.774, 8.034], [10.095, 2.382, 15.681], [0.28, 3.086, 11.932], [5.924, 9.937, 6.932], [8.842, 2.826, 8.179], [7.683, 0.342, 10.985], [4.935, 7.755, 5.869], [0.576, 4.932, 6.968], [10.242, 9.147, 5.84], [1.638, 8.4, 9.707], [8.226, 9.8, 9.844], [5.746, 2.665, 9.589], [5.98, 1.523, 8.473], [10.282, 7.071, 10.639], [4.052, 9.2, 12.833], [8.942, 4.355, 10.392], [6.178, 9.102, 19.801], [1.67, 0.915, 8.696], [10.326, 1.927, 6.209], [8.086, 10.448, 8.326], [2.062, 4.202, 10.244], [2.554, 6.747, 14.624], [8.5, 1.186, 20.839], [1.23, 8.329, 19.859], [1.404, 4.657, 24.63], [5.36, 1.708, 16.346], [8.409, 6.102, 23.1], [6.563, 6.283, 18.782], [3.632, 8.773, 19.137], [7.959, 9.852, 18.819], [1.529, 3.441, 20.219], [8.212, 3.172, 17.076], [6.652, 2.266, 22.624], [10.478, 2.13, 20.493], [1.398, 2.213, 24.567], [6.482, 0.019, 15.821], [3.153, 3.509, 24.206], [1.383, 6.162, 21.056], [6.654, 3.516, 24.21], [4.213, 0.483, 17.446], [4.907, 9.907, 24.626], [3.25, 4.205, 20.714], [10.151, 7.509, 22.609], [0.797, 7.72, 15.137], [5.304, 3.329, 17.481], [1.188, 0.794, 20.948], [6.783, 4.439, 18.108], [6.631, 2.217, 20.505], [6.657, 10.236, 22.813], [8.41, 9.914, 24.624], [6.746, 7.268, 20.482], [3.157, 4.98, 22.814], [8.527, 8.592, 20.32], [4.773, 10.415, 19.331], [10.154, 10.235, 22.802], [4.979, 3.463, 20.344], [3.152, 2.259, 22.618], [8.889, 8.309, 15.38], [4.907, 0.85, 23.104], [10.157, 8.763, 24.192], [1.405, 0.847, 23.091], [10.146, 2.263, 22.612], [8.816, 0.554, 17.24], [7.532, 9.398, 13.201], [7.322, 8.558, 17.52], [8.405, 2.221, 24.576], [4.907, 6.098, 23.103], [9.687, 6.206, 18.683], [3.159, 8.761, 24.196], [6.667, 7.514, 22.618], [3.161, 7.507, 22.614], [3.159, 10.232, 22.806], [4.901, 4.659, 24.634], [3.728, 9.688, 14.306], [3.166, 5.61, 19.29], [1.407, 7.466, 24.562], [4.935, 0.917, 20.995], [3.002, 7.309, 20.374], [10.038, 7.248, 20.363], [8.417, 7.47, 24.574], [6.656, 4.987, 22.82], [10.38, 2.27, 18.421], [8.405, 0.854, 23.098], [1.406, 6.093, 23.096], [8.693, 7.109, 17.13], [4.9, 2.216, 24.58], [8.376, 6.177, 21.058], [4.912, 7.467, 24.572], [8.406, 4.664, 24.631], [10.156, 4.98, 22.81], [4.861, 6.484, 21.044], [6.662, 8.764, 24.202], [10.153, 3.51, 24.202], [1.408, 9.907, 24.617], [6.55, 0.95, 18.842], [4.161, 2.093, 14.817], [1.271, 9.392, 17.959], [1.926, 7.694, 17.096], [9.828, 8.787, 18.13], [8.314, 10.224, 15.0], [7.071, 7.002, 11.907], [4.635, 8.33, 16.305], [6.552, 3.263, 14.956], [1.83, 1.061, 14.154], [6.592, 1.269, 13.356], [4.363, 7.57, 12.87], [10.238, 6.27, 15.992], [7.678, 3.619, 19.642], [5.314, 9.867, 12.038], [8.417, 4.047, 15.053], [1.197, 4.882, 17.759], [7.502, 5.578, 16.415], [5.182, 2.908, 13.085], [0.834, 9.64, 15.767]]}, "structure_after_r2SCAN": {"cell_angstrom": [10.5, 10.5, 30.0], "elements": "Si O Si O O O O O O Si O O O O Si Si O Si O Si O O O O Si O Si Si O O Si O O Si Si Si O O O Si O Si O O O Si Si Si Si O O O O O O O O O O O Si Si O O Si O O Si O O O O O O O Hf Hf O O Hf O O O Hf O O Hf O Hf O O Hf O Hf O O Hf Hf O O Hf O O Hf O O O O Hf Hf Hf O O O O O Hf O Hf O O O O O O O O Hf Hf O O O Hf Hf Hf O O O O O O Hf Hf O O O Po O O Po Ba Ba O Ba O O O O O Po Ba O Po O", "tags": "00010100001101010001111001111001111101100101001000011001000111011110001111212111112121212121211111221211212122221112212222211211122122121222122211111111111111111111", "positions_angstrom": [[9.522, 5.212, 6.588], [1.116, 10.161, 7.799], [8.882, 2.516, 6.581], [4.15, 4.945, 13.23], [2.77, 6.05, 5.756], [8.225, 3.796, 12.808], [8.828, 3.955, 5.804], [6.67, 3.954, 9.154], [2.35, 8.626, 5.874], [1.227, 9.735, 6.209], [2.097, 6.333, 12.021], [10.066, 5.508, 12.526], [7.623, 1.512, 6.314], [4.266, 8.4, 10.102], [9.323, 7.994, 6.528], [3.358, 4.449, 9.324], [2.025, 3.406, 5.493], [4.542, 7.228, 9.039], [2.175, 1.933, 7.544], [2.887, 9.266, 10.248], [7.557, 8.396, 10.115], [0.98, 1.761, 9.879], [2.709, 2.252, 12.034], [5.944, 7.46, 8.22], [6.15, 8.318, 6.84], [2.774, 9.472, 11.87], [0.523, 6.754, 12.035], [0.042, 8.24, 9.493], [2.929, 0.173, 9.469], [8.635, 5.38, 7.956], [1.447, 2.0, 6.087], [9.858, 9.625, 9.982], [5.947, 2.304, 11.116], [9.239, 1.944, 17.055], [9.5, 4.121, 11.868], [1.602, 2.799, 11.019], [1.71, 0.561, 5.366], [4.21, 3.118, 9.475], [0.317, 7.901, 13.146], [3.375, 7.465, 6.324], [9.518, 6.581, 5.746], [6.765, 0.054, 12.279], [7.717, 8.217, 6.42], [4.283, 5.768, 9.714], [3.365, 7.484, 7.949], [2.111, 4.739, 6.469], [3.271, 6.28, 13.186], [8.258, 4.146, 8.931], [6.875, 0.624, 7.48], [3.033, 4.495, 7.765], [9.944, 7.774, 8.034], [9.866, 2.228, 15.564], [0.225, 3.07, 11.91], [5.924, 9.937, 6.932], [8.842, 2.826, 8.179], [7.674, 0.343, 10.967], [4.935, 7.755, 5.869], [0.576, 4.932, 6.968], [10.242, 9.147, 5.84], [1.639, 8.404, 9.71], [8.231, 9.802, 9.836], [5.74, 2.669, 9.583], [5.98, 1.523, 8.473], [10.28, 7.072, 10.616], [4.074, 9.127, 12.831], [8.954, 4.398, 10.371], [5.927, 8.942, 19.609], [1.67, 0.915, 8.696], [10.326, 1.927, 6.209], [8.086, 10.448, 8.326], [2.036, 4.185, 10.236], [2.512, 6.704, 14.585], [8.236, 1.033, 20.674], [0.991, 8.234, 19.805], [1.137, 4.527, 24.502], [5.202, 1.509, 16.296], [8.142, 5.972, 22.971], [6.264, 6.147, 18.65], [3.354, 8.666, 19.052], [7.737, 9.716, 18.723], [1.284, 3.304, 20.136], [8.006, 3.04, 16.974], [6.385, 2.136, 22.496], [10.21, 2.025, 20.374], [1.13, 2.083, 24.439], [6.401, -0.082, 15.73], [2.886, 3.379, 24.078], [1.112, 6.034, 20.928], [6.387, 3.386, 24.082], [3.973, 0.324, 17.308], [4.64, 9.778, 24.498], [3.003, 4.051, 20.628], [9.884, 7.379, 22.48], [0.715, 7.634, 15.105], [5.134, 3.182, 17.352], [0.892, 0.66, 20.79], [6.587, 4.324, 17.97], [6.376, 2.084, 20.372], [6.39, 10.106, 22.685], [8.143, 9.784, 24.496], [6.487, 7.117, 20.354], [2.89, 4.85, 22.686], [8.252, 8.45, 20.222], [4.537, 10.274, 19.207], [9.887, 10.105, 22.674], [4.708, 3.297, 20.202], [2.885, 2.129, 22.49], [8.813, 8.196, 15.28], [4.64, 0.72, 22.976], [9.89, 8.633, 24.064], [1.138, 0.717, 22.963], [9.879, 2.133, 22.484], [8.682, 0.437, 17.215], [7.577, 9.371, 13.146], [7.169, 8.425, 17.373], [8.138, 2.091, 24.448], [4.64, 5.968, 22.975], [9.486, 6.058, 18.579], [2.891, 8.631, 24.068], [6.4, 7.384, 22.489], [2.894, 7.377, 22.486], [2.892, 10.102, 22.678], [4.634, 4.53, 24.506], [3.718, 9.591, 14.305], [2.909, 5.465, 19.196], [1.14, 7.336, 24.434], [4.7, 0.758, 20.868], [2.743, 7.163, 20.269], [9.791, 7.128, 20.258], [8.15, 7.34, 24.446], [6.389, 4.857, 22.692], [10.199, 2.24, 18.301], [8.138, 0.724, 22.97], [1.139, 5.964, 22.967], [8.578, 7.003, 17.011], [4.633, 2.086, 24.452], [8.12, 6.038, 20.92], [4.645, 7.337, 24.444], [8.139, 4.534, 24.503], [9.889, 4.851, 22.682], [4.603, 6.346, 20.924], [6.395, 8.634, 24.074], [9.885, 3.38, 24.074], [1.141, 9.778, 24.489], [6.29, 0.819, 18.672], [4.063, 1.961, 14.738], [1.088, 9.269, 17.939], [1.739, 7.581, 17.072], [9.639, 8.661, 18.082], [8.256, 10.118, 14.987], [7.282, 6.967, 11.909], [4.503, 8.129, 16.291], [6.407, 3.298, 14.84], [1.763, 0.846, 14.017], [6.618, 1.26, 13.333], [4.386, 7.498, 12.864], [10.123, 6.141, 15.874], [7.418, 3.501, 19.533], [5.316, 9.851, 12.064], [8.292, 3.965, 14.985], [1.001, 4.714, 17.679], [7.377, 5.486, 16.308], [5.097, 2.833, 13.076], [0.703, 9.555, 15.721]]}, "run_times": ["melt and quench of 2 cells with the learned potential PET-MAD, 64 runs (164 atoms): 2,503 to 6,316 s each on 4 vCPUs (AMD EPYC, Intel Xeon).", "r²SCAN relaxation, 127 runs (164 atoms): 469 to 2,619 s each on 16 vCPUs (AMD EPYC, Intel Xeon).", "HSE06 single point, 4 runs (164 atoms): 750 to 1,124 s each on 16 vCPUs (AMD EPYC, Intel Xeon)."]}